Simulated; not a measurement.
{"material": "amorphous Sn₇₀Mg₃₀ oxide", "nominal_atomic_percent": {"Mg": 11.11, "O": 62.96, "Sn": 25.93}, "how_its_cells_were_made": "The learned potential PET-MAD-S 1.6 cooled 6 melts of about 100 atoms (starting temperature 3300 to 3800 K) at 72 to 84 K/ps, with its pressure corrected to DFT's, to 45% of their starting temperature, and then to 300 K in a few ps. VASP, in r²SCAN+rVV10 without spin, then relaxed each glass's atoms and volume at 0 K. Springs kept the hot anions from pairing. So fast a quench leaves more disorder than a real glass has, and the composition may really crystallise or unmix.", "cell": "Number 6 of 6. One cell's values scatter about the glass's.", "atoms_in_the_cell": {"Mg": 12, "O": 64, "Sn": 26}, "structure": {"method": "A learned potential's quench, last relaxed in r²SCAN+rVV10 by our DFT code.", "cubic_cell_side_angstrom": 10.803, "positions_angstrom": {"Mg": [[9.54, 5.75, 4.66], [4.65, 4.46, 0.48], [6.84, 10.11, 0.43], [10.24, 5.17, 8.94], [7.81, 8.45, 5.11], [4.37, 0.92, 9.13], [0.07, 10.77, 4.13], [6.43, 4.61, 3.59], [3.22, 6.22, 9.41], [1.6, 8.28, 4.87], [9.37, 0.93, 1.17], [3.6, 10.68, 3.42]], "O": [[1.04, 2.94, 0.92], [8.04, 7.18, 0.08], [0.6, 0.88, 7.98], [0.28, 0.46, 0.32], [0.67, 9.78, 5.82], [6.37, 1.19, 9.0], [4.15, 7.97, 8.95], [1.68, 0.51, 3.12], [5.95, 7.88, 5.27], [4.65, 3.76, 2.58], [8.68, 2.52, 0.34], [8.75, 1.6, 8.34], [10.59, 5.21, 0.25], [1.83, 3.5, 3.32], [5.76, 0.3, 4.09], [5.28, 3.77, 5.36], [2.86, 10.4, 8.24], [3.0, 7.34, 0.41], [10.63, 7.96, 0.87], [9.84, 1.46, 3.1], [7.08, 1.46, 6.13], [6.49, 3.93, 7.91], [3.46, 8.41, 5.76], [1.35, 6.5, 2.73], [1.1, 7.31, 6.53], [5.33, 6.25, 2.96], [7.75, 5.05, 4.95], [3.94, 5.93, 7.29], [3.35, 0.5, 5.25], [5.88, 2.97, 0.19], [0.29, 4.71, 5.39], [0.71, 1.76, 5.65], [7.36, 5.01, 1.85], [8.62, 9.58, 6.75], [7.0, 2.72, 3.4], [0.21, 3.27, 8.96], [1.52, 5.41, 8.57], [8.22, 4.65, 9.82], [4.31, 1.87, 7.37], [2.36, 9.84, 0.49], [5.72, 10.0, 7.17], [0.45, 8.96, 3.23], [9.2, 4.14, 7.36], [2.74, 3.71, 6.19], [3.95, 1.12, 1.95], [3.84, 3.98, 9.21], [9.4, 7.06, 8.6], [2.69, 4.82, 0.41], [7.2, 0.68, 1.83], [0.09, 9.16, 8.9], [5.76, 8.61, 1.25], [3.15, 8.71, 3.13], [3.12, 5.9, 4.68], [9.52, 7.54, 5.32], [8.75, 10.01, 4.02], [2.62, 1.56, 10.11], [8.01, 7.46, 3.02], [5.05, 10.53, 10.47], [9.14, 2.46, 5.35], [8.83, 9.78, 0.99], [10.08, 4.43, 2.83], [5.64, 6.05, 10.61], [7.82, 9.6, 9.51], [6.66, 7.11, 7.66]], "Sn": [[7.82, 0.99, 3.9], [1.17, 4.82, 1.76], [1.32, 10.65, 9.56], [5.71, 2.03, 1.96], [6.64, 6.87, 1.56], [10.8, 3.02, 4.19], [1.69, 8.18, 1.69], [3.54, 3.98, 4.26], [5.2, 0.74, 5.97], [9.44, 8.67, 2.51], [7.39, 2.77, 9.56], [1.93, 3.52, 9.82], [7.19, 6.27, 9.27], [8.99, 4.35, 1.03], [1.94, 0.33, 6.59], [7.55, 10.77, 7.92], [4.2, 8.85, 10.74], [9.41, 8.52, 10.15], [1.97, 1.19, 1.33], [4.93, 7.98, 7.11], [10.27, 2.41, 7.3], [1.89, 5.52, 6.54], [7.62, 3.59, 6.21], [4.51, 3.91, 7.32], [10.22, 8.33, 7.02], [4.36, 7.46, 4.17]]}}, "density": {"method": "The volume that VASP's r²SCAN+rVV10 gave after the learned potential's quench.", "known_error": "It was 4% from the measured density (root mean square) in 45 oxide glasses and dense films.", "g_per_cm3": 5.8}, "thermal_conductivity": {"method": "Calculated by the harmonic theory of Allen and Feldman, in r²SCAN+rVV10 without spin, by our plane-wave PAW DFT code. That relaxed the cell's atoms again at its volume, to 0.003 eV/Å, and found its force constants by perturbation theory, at 500 eV and Γ. They were interpolated to 4×4×4 wavevectors, with the long-ranged forces of the Born charges. A mode's diffusivity sums its couplings to the others by the heat flux, and we gave that sum's delta function a Gaussian's standard deviation of 1.1 meV, which is four spacings of the lower half of the modes. The modes have Bose–Einstein statistics, and the structure is frozen at every temperature. Anharmonicity, the long free paths of sound waves, any electrons' heat and a film's interfaces are left out.", "known_error": "It usually reads low, and it failed its check on films. For about 55 bulk oxide glasses at room temperature, it gave a median 0.8 of the measured value, and 0.65 to 1.1 for eight in ten. About a quarter of those were measured as diffusivities, which we multiplied by our own heat capacities. For 19 oxide and nitride films the median was 0.8 too, but that range was 0.5 to 1.6, and it predicted the changes between one laboratory's films no better than assuming none. In–Zn and In–Ga–Zn oxides read 0.45 to 0.75, and no oxide of Hf or Zr could be checked. Other temperatures are nearly unchecked, and the cold values can be much lower still, as Si₃N₄'s was at 100 K.", "at_300_k_w_per_m_k": 0.853, "along_x_y_and_z_at_300_k_w_per_m_k": [0.889, 0.787, 0.884], "by_temperature_w_per_m_k": {"100 K": 0.448, "150 K": 0.608, "200 K": 0.72, "250 K": 0.798, "300 K": 0.853, "400 K": 0.92, "500 K": 0.957, "600 K": 0.979}}, "dielectric_response": {"method": "Perturbation theory in r²SCAN+rVV10 by our DFT code, on a shifted 2×2×2 mesh, with the ions' part from the harmonic modes at Γ. One soft mode can dominate that part in a cell.", "known_error": "These weren't themselves checked against measurements. In 356 oxide cells both constants were a median 2% above those of a method in VASP, whose static constant erred by about 25% against measured oxides. That one was 1.6 to 1.8 times too high for five of nine films with much La or Zr, and only 0.4 to 0.6 of the four highest measured constants, those of Nb₂O₅, SrTa₂O₆, LaLuO₃ and a bismuth borate.", "electronic_dielectric_constant": 3.96, "static_dielectric_constant": 15.0, "mean_born_charges_e": {"Mg": 2.17, "O": -2.02, "Sn": 3.97}}, "run_times": ["r²SCAN+rVV10 relaxation, perturbation theory with a field and Allen–Feldman sums in our DFT code (102 atoms): 633 s on 16 vCPUs (AMD EPYC)."]}